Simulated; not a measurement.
{"formula": "HoCuS2", "space_group": "Pnma", "property": "point defect", "of": {"defect": "interstitial H"}, "method": {"name": "HSE06 supercell at one k-point, with the atoms held where r²SCAN left them after a search in PBEsol, and corrected for its size", "program": "VASP 6.6.1, with our DFT code for the band gap and the permittivities, and pydefect 0.10.1 for the correction", "known_error": "Hydrogen's levels were 0.09 eV from measured ones on average in eight semiconductors."}, "notes": ["Charges from +1 to −3 were calculated, in a supercell of 64 atoms whose images lie 10.0 Å apart. There, at one mean-value k-point, away from Γ, VASP relaxed 19 defect structures with PBEsol, and then, with r²SCAN, the best at each charge that the defect held. A relaxation stops, often at its first step in the second functional, once it is predicted to gain under 4 meV more in the first or 8 meV in the second, and that gain is counted. One that runs out of steps may have up to 50 meV left. The size correction (after Kumagai and Oba) uses a static permittivity of 13.4 to 16.3 by axis.", "Only its likeliest places were calculated, so a lower one may have been missed. Only the nearest neighbours are listed, so longer bonds may be left out.", "The remaining notes are on the crystal's structure and ground state.", "Ho is calculated as trivalent, with its 4f electrons held in the core, so their moment and levels are left out. Its PAW file is pslibrary's, regenerated with an added f projector that was set by agreement with VASP.", "r²SCAN puts Cu's and Ag's filled d levels too high, so such a compound's gap is typically 0.6 to 1.1 eV too narrow, and can close."], "caution": "Some of these results are doubtful; see the notes after them.", "structure": {"cell": {"a": 13.345, "b": 3.925, "c": 6.225}, "sites": [["Ho", "4c", 0.1342, 0.25, 0.0009], ["Cu", "4c", 0.4562, 0.25, 0.1225], ["S", "4c", 0.2965, 0.25, 0.258], ["S", "4c", 0.4606, 0.25, 0.7452]], "relaxed_in": "r²SCAN", "starting_structure": "a measured one from the Crystallography Open Database"}, "values": {"host_band_gap_eV": 2.63, "stable_charges": [1, -1], "transition_levels": [{"charges": "+1/-1", "above_valence_band_eV": 1.57, "below_conduction_band_eV": 1.06}]}, "ground_state": {"method": "r²SCAN", "program": "our DFT code", "energy_above_hull_meV_per_atom": 0, "magnetic_order_without_4f_moments": "none"}, "notes_on_the_results": {"notes": ["VASP then ran HSE06 on four of the defect's structures and on the perfect cell, with the atoms held. Those are the states that were stable in r²SCAN or might become so, and the hybrid hasn't tested any other charge. The valence-band top is the perfect cell's highest level, moved by r²SCAN's step from its k-point to the true top, and the gap of 2.6 eV is HSE06's by our DFT code. The 4f electrons of Ho are held in the core, so any band edge, level or trapping that they would bring is left out.", "As the Fermi level rises through the gap, the defect's charge goes from +1 to −1. (+1/−1) lies 1.57 eV above the valence-band top and 1.06 eV below the conduction-band bottom. It takes more than one electron at once (negative U), and there the charge 0 lies 0.66 eV higher.", "Counting from the valence-band top, the study from r²SCAN's energies, in the same gap, has (+1/−1) at 1.60 eV.", "At a charge of +1, it has 1 S at 1.38 Å, and one Cu atom has moved 0.8 Å away from it. At a charge of −1, it has 1 Cu at 1.89 Å and 3 Ho at 2.14 to 2.21 Å.", "HSE06 often makes so wide a gap too narrow, by a few tenths of an eV or, in the widest, by over 2 eV, so levels may lie further from one edge or both than is given, and one just inside the true gap may be missed."]}, "run_times": {"this_property": ["Our DFT code, r²SCAN single point (16 atoms, 30 k-points): 13 s on 4 vCPUs (AMD EPYC).", "Our DFT code, HSE06 single point with band energies (16 atoms, 30 k-points, bands at 4 k-points): 3.0 min on 16 vCPUs (AMD EPYC).", "Our DFT code, r²SCAN single point with band energies (16 atoms, 64 k-points, bands at 4 k-points): 20 s on 4 vCPUs (AMD EPYC).", "Our DFT code, r²SCAN DFPT Γ-point phonons, permittivity and Born charges with their ground state (16 atoms, 48 k-points, 384-point k-mesh for the field's response in a reduced basis): 8.2 min on 16 vCPUs (AMD EPYC).", "pydefect, finite-size charge corrections, 27 runs: 2 to 3 s each on 4 vCPUs, summing to 62 s.", "Its runs, timed or not, include those on the perfect crystal, and the semilocal search for the defect's structures."]}}